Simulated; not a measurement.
{"material": "amorphous SiO₂/largely crystalline HfO₂ with an oxide layer of 75% Ce and 25% Nb", "family": "dipole layers between amorphous silica and largely crystalline hafnia", "design": {"dopant": "Nb", "codopant": "Ce", "share": 75}, "added_cations_1e14_per_cm2": {"Ce": 5.44, "Nb": 1.81}, "method": "Learned potentials made this structure. NEP89 quenched the two films, and PET-MAD relaxed them, and then, with every mass set to 25 u, melted the middle of the stack at 5000 K, held it at 3200 K for 4.5 ps, cooled it to 1400 K in 9 ps and then to 100 K, and relaxed it. r²SCAN at 500 eV (PAW, Γ point, dipole correction) then relaxed it for up to 12 steps, towards 0.12 eV/Å. Atoms tagged 0 stayed where the potentials put them, and those tagged 2 moved as one body. The undoped stacks' and crystalline oxides' values were calculated beforehand in the DFT code, with the same PAW files. A threshold shift is the vacuum step of a blank, which is the same stack with a layer of HfO₂, less this stack's.", "check_against_measurements": "This method missed its check: for six elements, differences between mean shifts were 0.32 V off, where 0.25 was allowed and predicting no change gives 0.44. That supports a large change's direction, and not its size. The other quantities are unchecked. No measured shift was compared for Ce. No measured shift was compared for Nb.", "limits": "There is no silicon channel, gate metal or fixed charge, and the layer was put at the interface by hand. The potentials have no explicit long-range electrostatics. PET-MAD's energies favour large dipoles more than r²SCAN's do, so it probably exaggerates differences between layers. The slab's free faces can set its gap. The melt's height is fixed by an assumed volume for each oxide, which the added thickness mostly repeats.", "note": "This is one small glass. Its step scatters from glass to glass by 0.6 to 1.2 V, depending on the layer, so only the mean of many is a prediction. A state's shares are as the DFT code divides it among the atoms, and another division would give other shares.", "zero_of_the_shifts": "The blank only adds HfO₂ to HfO₂, which should shift nothing, yet its vacuum step lies 0.26 ± 0.05 V from that of the stack with no layer, for an unknown cause. So the zero of these shifts is unsure by about that much, and those from the blank were mostly more negative than the measured ones.", "threshold_shift_of_all_cells_V": {"mean": -0.548, "standard_error": 0.058, "cells": 121, "mean_from_the_stack_with_no_layer": -0.285}, "r2SCAN": {"vacuum_step_hafnia_less_silica_eV": -0.968, "slab_gap_eV": 1.874, "highest_filled_state_shares": {"Si": 0.0, "O": 0.95, "Hf": 0.04, "Nb": 0.0, "Ce": 0.0}, "lowest_empty_state_shares": {"Si": 0.0, "O": 0.06, "Hf": 0.0, "Nb": 0.01, "Ce": 0.93}, "threshold_shift_V": -1.124, "largest_force_left_eV_per_angstrom": 0.098, "dopants": {"Ce": {"effective_coordination_number": 5.4, "oxygen_bond_angstrom": 2.232, "share_of_its_oxygens_on_Si": 0.11, "share_of_its_oxygens_on_Hf": 0.79}, "Nb": {"effective_coordination_number": 5.52, "oxygen_bond_angstrom": 1.968, "share_of_its_oxygens_on_Si": 0.0, "share_of_its_oxygens_on_Hf": 0.91}}, "Si_O_Si_bridges": 45, "oxygens_on_one_Si": 6, "O_O_bonds": 0}, "structure_from_the_learned_potentials": {"cell_angstrom": [10.5, 10.5, 30.0], "elements": "Si O Si Si Si O O O O Si O O Si O O O O O Si O O Si O O Si Si O Si O Si O O O O Si O O Si O Si O O O Si Si O Si Si Si O Si O O O Si O O O O O O O O Si O O O O O Si O O O Hf Hf Hf Hf Hf Hf O Hf O Hf O O O O O Hf Hf O O O O Hf O O O Hf O O O O O Hf O O O O Hf Hf Hf Hf O O O O O O O O Hf O Hf O O O Hf O O O O Hf O O O O Hf O Hf O O Hf O Nb O O Nb O O Ce O O O O O O Ce O Ce Ce O O O Ce O Ce O O", "tags": "1111011000111011111000110010011000100100011110010011110001100100001101111212212111112121222112222111121212112122121122111121122111221122222212221111111111111111111111111", "positions_angstrom": [[9.63, 8.819, 12.096], [8.629, 10.138, 12.203], [6.141, 7.64, 12.278], [2.307, 7.309, 9.739], [8.864, 7.868, 6.598], [10.169, 1.976, 12.033], [1.599, 6.079, 10.537], [5.533, 2.681, 6.935], [7.373, 4.471, 6.295], [2.384, 2.802, 9.151], [0.713, 0.816, 14.306], [9.258, 3.908, 10.555], [5.016, 4.823, 11.926], [10.433, 10.126, 8.826], [4.476, 10.027, 10.593], [8.719, 1.162, 10.032], [9.334, 8.124, 10.626], [3.32, 1.779, 9.963], [8.055, 7.522, 9.773], [9.747, 3.645, 5.646], [7.304, 3.575, 8.739], [9.928, 2.061, 6.026], [5.902, 6.04, 12.499], [8.571, 10.418, 15.558], [4.35, 5.27, 9.055], [6.373, 3.944, 7.446], [2.542, 8.448, 10.834], [0.784, 9.171, 7.814], [3.167, 4.187, 8.936], [1.918, 5.493, 12.031], [0.822, 4.294, 12.239], [6.188, 0.344, 5.916], [8.029, 0.079, 7.762], [1.421, 7.861, 8.5], [0.105, 3.303, 11.196], [2.064, 2.247, 7.687], [4.922, 0.519, 8.269], [6.054, 1.952, 12.246], [10.311, 8.581, 6.677], [8.949, 4.845, 6.428], [3.718, 6.763, 9.135], [2.898, 10.234, 12.796], [6.998, 8.145, 13.571], [8.512, 4.532, 9.283], [4.664, 0.897, 9.826], [1.906, 10.106, 7.131], [2.13, 1.106, 6.554], [8.824, 1.137, 11.64], [5.07, 1.144, 6.769], [5.334, 5.141, 7.787], [3.619, 9.272, 11.709], [4.663, 8.28, 12.42], [5.821, 1.671, 10.652], [7.955, 5.923, 9.846], [7.746, 10.481, 6.156], [3.649, 1.097, 5.971], [9.071, 6.394, 5.923], [5.244, 4.865, 10.328], [5.528, 3.446, 12.588], [9.815, 1.931, 7.655], [0.899, 1.515, 5.556], [5.626, 0.816, 13.282], [9.45, 4.824, 7.985], [9.256, 0.728, 8.594], [8.181, 7.773, 8.083], [7.981, 8.925, 5.716], [1.818, 3.877, 17.161], [7.709, 2.082, 12.364], [8.751, 1.072, 5.439], [1.426, 10.126, 13.497], [6.792, 7.961, 10.766], [1.03, 2.942, 9.956], [9.826, 7.941, 16.097], [6.993, 9.163, 24.132], [3.499, 4.974, 20.488], [8.743, 6.579, 23.033], [5.24, 1.328, 23.03], [10.489, 10.22, 20.355], [5.24, 6.577, 23.034], [1.693, 0.851, 17.127], [6.947, 5.22, 20.43], [5.326, 9.763, 16.613], [0.834, 7.151, 14.795], [1.744, 3.853, 20.44], [1.739, 10.458, 24.501], [8.81, 9.075, 20.483], [10.496, 5.171, 22.554], [6.839, 3.772, 18.818], [10.492, 9.166, 24.133], [1.74, 6.578, 23.037], [10.488, 10.42, 22.549], [1.73, 1.047, 20.73], [0.259, 6.238, 18.744], [3.489, 10.415, 22.546], [10.492, 3.914, 24.135], [6.992, 2.441, 22.743], [1.739, 2.764, 24.558], [5.173, 6.194, 20.956], [5.38, 8.37, 18.049], [1.51, 9.034, 14.737], [8.733, 6.32, 20.746], [8.743, 8.015, 24.56], [1.705, 6.37, 20.938], [5.24, 10.456, 24.503], [7.092, 10.166, 20.344], [10.492, 7.696, 22.743], [3.37, 8.81, 18.695], [6.673, 6.589, 18.875], [8.739, 10.457, 24.507], [3.545, 10.168, 20.351], [8.742, 1.328, 23.032], [3.492, 9.164, 24.131], [10.495, 4.882, 16.944], [1.741, 8.018, 24.561], [7.152, 2.347, 15.312], [7.258, 9.215, 18.495], [6.993, 10.414, 22.547], [3.49, 7.69, 22.745], [9.987, 5.556, 14.997], [3.828, 1.2, 18.968], [1.77, 6.571, 13.178], [8.645, 2.459, 19.321], [10.491, 2.448, 22.74], [8.28, 7.132, 14.884], [6.894, 1.308, 19.022], [6.992, 7.69, 22.744], [8.738, 5.206, 24.504], [1.762, 7.678, 19.276], [5.265, 1.07, 20.942], [5.34, 9.141, 20.14], [5.241, 2.764, 24.557], [3.488, 5.163, 22.551], [10.465, 4.992, 20.416], [8.673, 3.834, 20.733], [6.989, 5.164, 22.549], [3.49, 2.441, 22.743], [5.239, 5.205, 24.507], [3.49, 3.912, 24.134], [8.743, 2.765, 24.56], [1.738, 1.33, 23.029], [4.657, 6.678, 17.055], [5.242, 8.015, 24.558], [6.992, 3.912, 24.132], [1.741, 5.207, 24.514], [3.304, 5.175, 17.131], [7.411, 5.294, 14.88], [9.765, 3.117, 16.199], [5.298, 2.413, 19.456], [3.945, 3.776, 18.725], [3.056, 6.096, 18.869], [8.619, 3.346, 14.526], [0.561, 9.544, 12.228], [8.636, 5.564, 17.426], [3.418, 4.908, 12.138], [10.224, 3.696, 18.759], [7.114, 7.553, 16.44], [4.582, 4.286, 16.201], [6.556, 10.482, 15.124], [1.811, 6.219, 16.299], [6.509, 5.31, 16.878], [0.112, 10.446, 16.308], [10.13, 1.072, 18.798], [9.61, 7.763, 13.338], [0.238, 8.949, 18.626], [1.734, 2.288, 18.747], [8.734, 1.12, 20.894], [8.747, 7.644, 18.476], [5.25, 3.669, 20.848], [1.768, 9.066, 20.718]]}, "structure_after_r2SCAN": {"cell_angstrom": [10.5, 10.5, 30.0], "elements": "Si O Si Si Si O O O O Si O O Si O O O O O Si O O Si O O Si Si O Si O Si O O O O Si O O Si O Si O O O Si Si O Si Si Si O Si O O O Si O O O O O O O O Si O O O O O Si O O O Hf Hf Hf Hf Hf Hf O Hf O Hf O O O O O Hf Hf O O O O Hf O O O Hf O O O O O Hf O O O O Hf Hf Hf Hf O O O O O O O O Hf O Hf O O O Hf O O O O Hf O O O O Hf O Hf O O Hf O Nb O O Nb O O Ce O O O O O O Ce O Ce Ce O O O Ce O Ce O O", "tags": "1111011000111011111000110010011000100100011110010011110001100100001101111212212111112121222112222111121212112122121122111121122111221122222212221111111111111111111111111", "positions_angstrom": [[9.587, 8.816, 12.006], [8.596, 10.126, 12.146], [6.078, 7.688, 12.186], [2.304, 7.302, 9.725], [8.864, 7.868, 6.598], [10.129, 1.984, 12.011], [1.596, 6.06, 10.503], [5.533, 2.681, 6.935], [7.373, 4.471, 6.295], [2.384, 2.802, 9.151], [0.6, 0.798, 14.194], [9.25, 3.941, 10.568], [5.016, 4.836, 11.895], [10.433, 10.126, 8.826], [4.475, 10.04, 10.587], [8.698, 1.188, 10.009], [9.288, 8.128, 10.551], [3.285, 1.76, 9.969], [8.004, 7.52, 9.732], [9.747, 3.645, 5.646], [7.304, 3.575, 8.739], [9.928, 2.061, 6.026], [5.858, 6.093, 12.427], [8.398, 10.44, 15.41], [4.35, 5.27, 9.055], [6.373, 3.944, 7.446], [2.522, 8.457, 10.801], [0.784, 9.171, 7.814], [3.167, 4.187, 8.936], [1.925, 5.466, 11.989], [0.841, 4.266, 12.217], [6.188, 0.344, 5.916], [8.029, 0.079, 7.762], [1.421, 7.861, 8.5], [0.095, 3.298, 11.176], [2.064, 2.247, 7.687], [4.922, 0.519, 8.269], [6.01, 1.972, 12.174], [10.311, 8.581, 6.677], [8.949, 4.845, 6.428], [3.718, 6.763, 9.135], [2.829, 10.259, 12.745], [6.963, 8.21, 13.436], [8.502, 4.542, 9.279], [4.643, 0.904, 9.81], [1.906, 10.106, 7.131], [2.13, 1.106, 6.554], [8.805, 1.124, 11.608], [5.07, 1.144, 6.769], [5.334, 5.141, 7.787], [3.578, 9.298, 11.679], [4.602, 8.302, 12.402], [5.796, 1.734, 10.579], [7.918, 5.923, 9.838], [7.746, 10.481, 6.156], [3.649, 1.097, 5.971], [9.071, 6.394, 5.923], [5.255, 4.845, 10.306], [5.593, 3.488, 12.564], [9.815, 1.931, 7.655], [0.899, 1.515, 5.556], [5.491, 0.833, 13.147], [9.45, 4.824, 7.985], [9.256, 0.728, 8.594], [8.181, 7.773, 8.083], [7.981, 8.925, 5.716], [1.632, 3.852, 16.864], [7.662, 2.029, 12.329], [8.751, 1.072, 5.439], [1.35, 10.123, 13.417], [6.72, 7.985, 10.675], [1.01, 2.934, 9.934], [9.651, 7.92, 15.933], [6.782, 9.125, 23.833], [3.309, 4.945, 20.2], [8.532, 6.541, 22.734], [5.029, 1.289, 22.731], [10.29, 10.182, 20.07], [5.03, 6.539, 22.735], [1.564, 0.812, 16.934], [6.752, 5.179, 20.144], [5.088, 9.732, 16.405], [0.678, 7.15, 14.611], [1.56, 3.819, 20.149], [1.528, 10.42, 24.202], [8.609, 9.044, 20.204], [10.285, 5.132, 22.254], [6.64, 3.745, 18.517], [10.281, 9.128, 23.833], [1.53, 6.539, 22.738], [10.277, 10.382, 22.249], [1.519, 1.004, 20.427], [0.056, 6.202, 18.486], [3.278, 10.377, 22.247], [10.281, 3.876, 23.835], [6.782, 2.402, 22.443], [1.528, 2.726, 24.259], [4.967, 6.153, 20.648], [5.183, 8.305, 17.804], [1.393, 9.014, 14.637], [8.531, 6.284, 20.44], [8.532, 7.977, 24.26], [1.508, 6.329, 20.644], [5.03, 10.418, 24.204], [6.883, 10.142, 20.055], [10.282, 7.658, 22.443], [3.17, 8.769, 18.421], [6.467, 6.553, 18.61], [8.528, 10.418, 24.208], [3.335, 10.127, 20.062], [8.532, 1.29, 22.733], [3.281, 9.125, 23.832], [10.322, 4.882, 16.729], [1.53, 7.979, 24.262], [6.965, 2.368, 15.189], [7.051, 9.192, 18.222], [6.782, 10.375, 22.248], [3.28, 7.652, 22.446], [9.836, 5.535, 14.789], [3.638, 1.182, 18.697], [1.778, 6.57, 13.108], [8.448, 2.425, 19.019], [10.28, 2.41, 22.44], [8.133, 7.113, 14.741], [6.691, 1.278, 18.703], [6.781, 7.652, 22.444], [8.527, 5.168, 24.205], [1.568, 7.642, 18.991], [5.086, 1.026, 20.644], [5.135, 9.101, 19.866], [5.03, 2.726, 24.258], [3.277, 5.125, 22.252], [10.273, 4.948, 20.14], [8.463, 3.792, 20.437], [6.778, 5.126, 22.25], [3.28, 2.403, 22.444], [5.028, 5.167, 24.207], [3.279, 3.874, 23.835], [8.532, 2.726, 24.261], [1.528, 1.291, 22.73], [4.475, 6.624, 16.791], [5.031, 7.977, 24.258], [6.781, 3.874, 23.833], [1.53, 5.169, 24.214], [3.112, 5.126, 16.857], [7.25, 5.28, 14.662], [9.573, 3.096, 15.998], [5.103, 2.374, 19.176], [3.783, 3.769, 18.417], [2.862, 6.064, 18.586], [8.446, 3.374, 14.348], [0.522, 9.529, 12.127], [8.441, 5.548, 17.152], [3.418, 4.862, 12.107], [10.042, 3.662, 18.5], [6.895, 7.53, 16.222], [4.37, 4.269, 15.858], [6.374, 10.54, 15.031], [1.605, 6.237, 16.14], [6.287, 5.249, 16.629], [-0.072, 10.403, 16.166], [9.922, 1.027, 18.482], [9.546, 7.724, 13.206], [0.044, 8.917, 18.362], [1.548, 2.264, 18.472], [8.53, 1.09, 20.584], [8.54, 7.605, 18.247], [5.056, 3.614, 20.568], [1.566, 9.02, 20.443]]}, "run_times": ["melt and quench of 2 cells with the learned potential PET-MAD, 64 runs (169 atoms): 2,095 to 5,695 s each on 4 vCPUs (AMD EPYC, Intel Xeon).", "r²SCAN relaxation, 127 runs (169 atoms): 546 to 6,864 s each on 16 vCPUs (AMD EPYC, Intel Xeon).", "HSE06 single point, 4 runs (169 atoms): 672 to 1,962 s each on 16 vCPUs (AMD EPYC, Intel Xeon).", "r²SCAN relaxation, with no result as it passed its time limit: 21,604 s on 16 vCPUs (Intel Xeon)."]}